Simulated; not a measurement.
{"formula": "Mn6Ga5Al", "space_group": "Cmmm", "property": "relaxed structure and formation energy", "method": {"name": "r²SCAN", "program": "dft", "known_error": "On magnetic metals in our tests, it missed measured formation enthalpies by 0.08 eV per atom and volumes by 2% on average. Its competing phases and elements may have used one too. Put on one zero, their energies agreed within 0.13 meV per atom in nine of ten, but about one magnetic run in fifty ended in another state."}, "notes": ["A learned potential took the relaxation's first steps, and DFT finished it. No distortion of lower symmetry was looked for, except any that an order of spins or orbitals brings, so the crystal may be unstable against one.", "The hull is built from a list of measured and predicted phases of these elements, in the same method. Most of those were relaxed by a learned potential and then loosely by DFT, which in a few left the potential's cell as it was.", "In our tests the cohesive energies of 22 transition metals missed by 0.4 eV per atom on average, and a compound carries its elements' errors in proportion.", "The states at the Fermi level are averaged over about 0.1 eV.", "A label such as Mn1 counts that element's sites, in the structure's order.", "Our list of phases has no other structure of this formula, so none was compared.", "r²SCAN can give a metal moments that are too large, or that the real one lacks, and can choose the wrong order.", "r²SCAN's large moments on Mn made several metals' volumes over 5% too large in our tests."], "caution": "Some of these results are doubtful; see the notes after them.", "structure": {"cell": {"a": 3.925, "b": 11.781, "c": 7.306}, "sites": [["Mn", "4k", 0, 0, 0.2488], ["Mn", "8n", 0, 0.333, 0.2502], ["Ga", "2b", 0.5, 0, 0], ["Ga", "4i", 0, 0.1666, 0], ["Ga", "4j", 0, 0.1647, 0.5], ["Al", "2c", 0.5, 0, 0.5]], "relaxed_in": "r²SCAN", "before_relaxation": {"source": "a calculated one from the Alexandria database", "space_group": "Cmmm", "cell": {"a": 3.826, "b": 11.494, "c": 7.298}, "sites": [["Mn", "4k", 0, 0, 0.2504], ["Mn", "8n", 0, 0.3332, 0.2505], ["Ga", "2b", 0.5, 0, 0], ["Ga", "4i", 0, 0.1666, 0], ["Ga", "4j", 0, 0.165, 0.5], ["Al", "2c", 0.5, 0, 0.5]]}}, "values": {"formation_energy_eV_per_atom": -0.251, "energy_above_hull_meV_per_atom": 0, "cohesive_energy_eV_per_atom": 3.35, "band_gap_eV": 0.0, "states_at_fermi_level_per_eV_per_atom": 0.32, "unenhanced_sommerfeld_coefficient_mJ_per_K2_per_mol_of_atoms": 0.76, "density_g_per_cm3": 6.93, "volume_Å3_per_atom": 14.08, "magnetic_order": "antiferromagnetic", "kind_of_order_is_decided_in_this_method": true, "net_moment_μB_per_formula_unit": 0.0, "dimensions_of_bonding": 3, "is_polar": false, "nearest_neighbours_Å": {"Mn–Ga": 2.67, "Mn–Al": 2.68}, "neighbours": {"Mn1": "6 Ga at 2.67 Å, 2 Al at 2.69 Å and 4 Mn at 2.78 Å [cuboctahedron]", "Mn2": "7 Ga (5 at 2.68, 1 at 2.69 and 1 at 2.70 Å), 1 Al at 2.68 Å and 4 Mn (2 at 2.77 and 2 at 2.78 Å) [cuboctahedron]", "Ga1": "8 Mn (4 at 2.67 and 4 at 2.69 Å) and 4 Ga at 2.78 Å [cuboctahedron]", "Ga2": "8 Mn (2 at 2.67 and 6 at 2.68 Å) and 4 Ga at 2.78 Å [cuboctahedron]", "Ga3": "8 Mn (2 at 2.67, 4 at 2.68 and 2 at 2.70 Å), 2 Al at 2.76 Å and 2 Ga at 2.81 Å [cuboctahedron]", "Al": "8 Mn (4 at 2.68 and 4 at 2.69 Å) and 4 Ga at 2.76 Å [cuboctahedron]"}, "shortest_distances_of_other_pairs_Å": {"Al–Al": 3.93}, "lowest_mixture_of_other_formulas": [{"formula": "MnGa", "space_group": "P4/mmm", "share_of_atoms": 0.667, "formation_energy_eV_per_atom": -0.236, "structure_is_from": "the Materials Project"}, {"formula": "Mn2GaAl", "space_group": "Pmmm", "share_of_atoms": 0.333, "formation_energy_eV_per_atom": -0.284, "structure_is_by_analogy": true}], "energy_above_that_mixture_meV_per_atom": 0}, "notes_on_the_results": {"notes": ["The formation energy is relative to antiferromagnetic δ-Mn (lower in r²SCAN than its usual form), α-Ga and fcc Al.", "The relaxed crystal is itself among the listed phases, one from Alexandria.", "Against the structure on which the magnetic orders were first compared, the lowest one's relaxation strains the crystal by up to 3.4%."]}, "run_times": {"relaxation_and_ground_state": ["The learned potential PET-OMat, first guess at the structure, which DFT may not use (12 atoms): 8 s on 4 vCPUs (Intel Xeon).", "r²SCAN single point, 2 runs (12 atoms): 13 s (288 k-points, light settings) and 16 s (72 k-points, spin-polarised) on 4 vCPUs (AMD EPYC).", "r²SCAN single point, 37 runs (spin-polarised): from 9 s (12 atoms, 288 k-points, light settings) to 26 s (12 atoms, 540 k-points) on 16 vCPUs (AMD EPYC), summing to 8.9 min.", "r²SCAN relaxation, 4 runs (spin-polarised): from 16 s (12 atoms, 240 k-points, 6 steps) to 28 s (12 atoms, 540 k-points, 5 steps) on 16 vCPUs (AMD EPYC), summing to 92 s.", "r²SCAN single point (24 atoms, 144 k-points, spin-polarised, light settings): 65 s on 16 vCPUs (AMD EPYC).", "r²SCAN relaxation (24 atoms, 120 k-points, spin-polarised, 11 steps): 4.3 min on 16 vCPUs (AMD EPYC).", "r²SCAN single point with band energies (12 atoms, 540 k-points, bands at 204 k-points, spin-polarised): 42 s on 16 vCPUs (AMD EPYC).", "Together these used 4.5 vCPU-hours."]}}